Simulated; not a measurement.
{"formula": "RbNdP4O12", "space_group": "P2_1/c", "property": "orbital make-up of the electronic states", "method": {"name": "r²SCAN, with Löwdin's projections of the states", "program": "our DFT code", "known_error": "In our tests on 61 crystals, our DFT code and VASP agreed within 0.05 eV on a centre and 1 point on a share nine times in ten, but another choice of orbitals often changes a share by 10 to 60% of itself, and typically moves a centre by 0.1 eV, or by 0.3 for an early metal's d and 0.7 for a metal's p."}, "notes": ["Our DFT code projects the states on free atoms' orbitals, made orthogonal by Löwdin's method, and our own script averages over energy, so counts and shares are approximate.", "A shell's centre is the mean energy of the middle 80% of its filled states, over all its element's atoms, and its marks are the means around their 10% and 90% points. Its count includes its share of the bonds, so a formally empty shell has one too.", "What a shell has below the lowest energy that is counted, as in the 2s bands of N, O and F, is left out, so its count can be short.", "Energies are from the valence-band top, and states are counted down to −12 eV, or −17 for Rb 4p. A shell may have gaps between its marks, so its centre is a mean and needn't be a level. Weight in a distant band can pull a mark far out, and the centre too.", "The shares of the highest filled and the lowest empty state are means over any states that are degenerate with them. Those within 0.3 eV can differ, since a flatter band nearby can outweigh that state.", "The d shell of Nd is wide enough to take in part of the neighbours' states, so its weight in the filled states can be too high.", "These states are calculated without spin–orbit coupling, which would split Rb 4p.", "The remaining notes are on the crystal's structure and ground state.", "Nd is calculated as trivalent, with its 4f electrons held in the core, so their moment and levels are left out. Its PAW file is pslibrary's, regenerated with an added f projector that was set by agreement with VASP.", "The gap in r²SCAN is usually too narrow, but the 4f levels that are left out, above all Pr's and Tb's, can really lie inside a wide gap, and make the real one narrower still."], "caution": "Some of these results are doubtful; see the notes after them.", "values": {"filled_shells": {"Rb 4p": {"electrons_per_atom": 6.0, "centre_eV": -8.07, "lower_mark_eV": -8.1, "upper_mark_eV": -7.9}, "Nd 5d": {"electrons_per_atom": 1.1, "centre_eV": -3.31, "lower_mark_eV": -5.7, "upper_mark_eV": -0.8}, "P 3p": {"electrons_per_atom": 1.1, "centre_eV": -5.34, "lower_mark_eV": -9.7, "upper_mark_eV": -1.7}, "O 2p": {"electrons_per_atom": 5.0, "centre_eV": -2.57, "lower_mark_eV": -6.7, "upper_mark_eV": -0.4}}, "shares_within_0.3_eV_of_the_valence_band_top_percent": {"O 2p": 97, "P 3p": 1, "Nd 5d": 1, "the rest": 2}, "shares_within_0.3_eV_of_the_conduction_band_bottom_percent": {"Nd 5d": 20, "O 2p": 4, "P 3p": 2, "the rest": 74}, "shares_of_the_highest_filled_state_percent": {"O 2p": 98, "P 3p": 1, "the rest": 2}, "shares_of_the_lowest_empty_state_percent": {"Nd 5d": 10, "O 2p": 3, "P 3p": 1, "the rest": 86}}, "structure": {"cell": {"a": 10.514, "b": 9.092, "c": 12.941, "beta": 125.17}, "sites": [["Rb", "4e", 0.2426, 0.0715, 0.0433], ["Nd", "4e", 0.3157, 0.7271, 0.8158], ["P", "4e", 0.0242, 0.0263, 0.2742], ["P", "4e", 0.1973, 0.6019, 0.0209], ["P", "4e", 0.3197, 0.1726, 0.3588], ["P", "4e", 0.3836, 0.0959, 0.7395], ["O", "4e", 0.0393, 0.5423, 0.8955], ["O", "4e", 0.0664, 0.5843, 0.7133], ["O", "4e", 0.1327, 0.594, 0.3067], ["O", "4e", 0.1527, 0.3449, 0.8357], ["O", "4e", 0.16, 0.7041, 0.0898], ["O", "4e", 0.2616, 0.0522, 0.5949], ["O", "4e", 0.2732, 0.2068, 0.7514], ["O", "4e", 0.301, 0.6538, 0.9852], ["O", "4e", 0.3637, 0.0355, 0.3238], ["O", "4e", 0.4235, 0.2404, 0.4859], ["O", "4e", 0.4238, 0.534, 0.3231], ["O", "4e", 0.4871, 0.6816, 0.7467]], "relaxed_in": "r²SCAN", "starting_structure": "a measured one from the Crystallography Open Database"}, "ground_state": {"method": "r²SCAN", "program": "our DFT code", "energy_above_hull_meV_per_atom": 0, "magnetic_order_without_4f_moments": "none"}, "notes_on_the_results": {"notes": ["The highest energy at which Rb 4p holds most of the states is −7.95 eV, and the next band begins 0.20 eV above that.", "The rest of the states lies in shells that aren't named, such as most elements' outer s, or in no orbital, as between the atoms. At the conduction-band bottom it is so large that the named shells are a poor description. Most metals' empty p shells aren't projected on, so their neighbours' counts and shares take in part of that weight."]}, "run_times": {"this_property": ["Our DFT code, r²SCAN single point with density of states (72 atoms, 3×3×3 k-mesh, 6×6×6 k-mesh for the density of states): 3.7 min on 16 vCPUs (AMD EPYC)."]}}